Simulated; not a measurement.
{"formula": "TlInGa2I4", "space_group": "P2/m", "property": "effective masses", "method": {"name": "r²SCAN+rVV10 without spin–orbit coupling or phonons, as the bare bands' conductivity masses, averaged over each edge's carriers at 300 K", "program": "The DFT code and BoltzTraP2 26.3.1", "known_error": "Without spin–orbit coupling, masses in compounds of Tl, Pb, Bi, Po or At can be far off, and in our tests on two lead chalcogenides were about four times the measured ones or more."}, "notes": ["A carrier's mass is the harmonic mean over directions.", "The distance to the next band is the least at one k-point, among the states within 0.1 eV of the edge.", "Spin–orbit coupling on its heavy atoms can change the masses markedly.", "Coordinates of k are in the reciprocal axes of the conventional cell.", "The remaining notes are on the crystal's structure and ground state.", "Without spin–orbit coupling, the gap in r²SCAN+rVV10 of a halide of Tl or Pb is typically about 10% too narrow.", "With spin–orbit coupling a gap in r²SCAN+rVV10 is usually too narrow, so it needn't be nearer the real one than the gap without."], "values": {"electron_mass_mₑ": 0.3, "electron_masses_by_direction_mₑ": {"at 5° from the normal to the ab plane": 0.28, "across that direction": 0.31}, "electron_density_of_states_mass_mₑ": 0.5, "effective_density_of_conduction_states_at_300_K_per_cm3": 8.9e+18, "conduction_bottom_at": "zone-boundary point k = (0.5, 0.5, −0.5)", "distance_to_the_next_conduction_band_eV": 0.0, "hole_mass_mₑ": 0.27, "hole_masses_by_direction_mₑ": {"along b": 0.24, "at 13° from [10−1]": 0.26, "at 12° from [101]": 0.31}, "hole_density_of_states_mass_mₑ": 0.3, "effective_density_of_valence_states_at_300_K_per_cm3": 4.1e+18, "valence_top_at": "Γ", "distance_to_the_next_valence_band_eV": 0.38}, "structure": {"cell": {"a": 8.159, "b": 4.712, "c": 8.308, "beta": 109.12}, "sites": [["Tl", "1a", 0, 0, 0], ["In", "1e", 0.5, 0.5, 0], ["Ga", "1f", 0, 0.5, 0.5], ["Ga", "1g", 0.5, 0, 0.5], ["I", "2m", 0.2454, 0, 0.7319], ["I", "2n", 0.2579, 0.5, 0.2694]], "relaxed_in": "r²SCAN+rVV10", "starting_structure": "a calculated one from the Alexandria database"}, "ground_state": {"method": "r²SCAN+rVV10", "program": "dft", "energy_above_hull_meV_per_atom": 111, "magnetic_order": "none"}, "notes_on_the_results": {"notes": ["The conduction band comes within 0.02 eV of its bottom at Γ too."]}, "run_times": {"this_property": ["r²SCAN+rVV10 single point with band energies (8 atoms, 32 k-points, bands at 52 k-points): 17 s on 4 vCPUs (Intel Xeon).", "r²SCAN+rVV10 single point with band energies, 5 runs (8 atoms, 32 k-points): from 11 s (bands at 262 k-points) to 20 s (bands at 320 k-points) on 16 vCPUs (Intel Xeon), summing to 74 s.", "BoltzTraP2, band interpolation and Boltzmann transport (8 atoms, 4 bands, 763 irreducible k-points): 18 s on 4 vCPUs (Intel Xeon).", "Together these used 22 vCPU-minutes."]}}